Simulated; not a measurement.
{"formula": "DyMg3", "space_group": "Fm-3m", "property": "phonon-limited electrical resistivity", "method": {"name": "Harmonic phonons and their coupling to the electrons by linear response in r²SCAN, without spin–orbit coupling, and then the Boltzmann equation, whose result our own script scales to the converged plasma energy", "program": "our DFT code", "known_error": "In our tests it gave 0.35 to 1.6 times the measured resistivities of 37 compounds, and typically 0.85 times, but no crystal in those tests has 4f moments."}, "notes": ["The mesh of phonons stands for a supercell 13 Å wide. The electrons' smearing of 0.4 eV, with which the phonons were calculated, can hide a weak charge-density wave. For the sums over the Fermi surface, the phonons and their coupling were interpolated onto a much denser mesh.", "The wire is a square one along an edge of the cubic cell, whose walls scatter every electron diffusely. Wires in other directions may differ: in our two tests on cubic metals, they gave up to 7% more in NiAl, and about twice as much in ReO₃.", "The 4f moments of Dy, which would scatter the carriers too, are left out.", "In our tests on 20 superconductors, λ in r²SCAN was typically 1.5 times the value inferred from experiment.", "The remaining notes are on the crystal's structure and ground state.", "Dy is calculated as trivalent, with its 4f electrons held in the core, so their moment and levels are left out. Its PAW file is pslibrary's, regenerated with an added f projector that was set by agreement with VASP."], "caution": "Some of these results are doubtful; see the notes after them.", "values": {"resistivity_300K_microohm_cm": 14, "resistivity_rise_300K_percent_per_K": 0.36, "resistivity_77K_microohm_cm": 2.4, "resistivity_of_8nm_wire_along_best_of_three_axes_300K_microohm_cm": 29, "current_weighted_mean_free_path_300K_nm": 11, "drude_lifetime_300K_fs": 16, "electronic_thermal_conductivity_by_wiedemann_franz_300K_W_per_m_K": 54, "plasma_energy_eV": 4.8, "root_mean_square_fermi_speed_1e6_m_per_s": 0.69, "states_of_both_spins_at_fermi_level_per_eV_per_atom": 0.45, "electron_phonon_coupling_lambda": 0.26, "transport_electron_phonon_coupling": 0.27, "phonon_energy_below_which_half_of_the_transport_coupling_lies_meV": 8.7, "phonon_energy_below_which_half_of_the_resistivity_at_77K_lies_meV": 8.0}, "structure": {"cell": {"a": 7.29}, "sites": [["Dy", "4a", 0, 0, 0], ["Mg", "4b", 0.5, 0.5, 0.5], ["Mg", "8c", 0.25, 0.25, 0.25]], "relaxed_in": "r²SCAN", "starting_structure": "a measured one from the Crystallography Open Database"}, "ground_state": {"method": "r²SCAN", "program": "our DFT code", "energy_above_hull_meV_per_atom": 0, "magnetic_order_without_4f_moments": "none"}, "notes_on_the_results": {"notes": ["In μΩ cm, the resistivity is 1207 times the transport coupling, λ_tr, over the square of the plasma energy in eV, times 0.96 for how fully 300 K excites the phonons, and times 0.99 for the rest: the current favours the states that scatter least, and the bands change within kT of the Fermi level. The rise with temperature and the value at 77 K are by Ziman's formula, which at 77 K lay 10 to 80% above the full Boltzmann equation in our tests.", "The mean free path isn't scaled to the converged plasma energy, and its convergence with the mesh for the Fermi surface wasn't checked. With an eighth of the points on the mesh for the Fermi surface, the resistivity comes out within 1%, and the wire's differs by under 1%. The full mesh's density of states is within 3% of the converged one. The phonons' own mesh wasn't refined. At q = (0.5, 0.5, 0.5) in the reciprocal axes of the cell that is given, where a distortion would double the primitive cell, the phonons are merely interpolated, so an instability there could be missed.", "The remaining notes are on the crystal's structure and ground state.", "Learned potentials relaxed some other structures of this formula and put them higher, and DFT didn't calculate them, so one may still be lower."]}, "run_times": {"this_property": ["Our DFT code, r²SCAN single point (4 atoms, 5×5×5 k-mesh): 13 s on 4 vCPUs (Intel Xeon).", "Our DFT code, r²SCAN relaxation, 2 runs (4 atoms, 4 steps): 6 s (7×7×7 k-mesh) and 16 s (13×13×13 k-mesh) on 4 vCPUs (Intel Xeon).", "Our DFT code, r²SCAN DFPT electron–phonon coupling with its ground state, Boltzmann resistivity and Eliashberg equations (4 atoms, 432 k-points, 16-point q-mesh, 8,192-point fine k- and q-mesh): 3.8 min on 16 vCPUs (AMD EPYC).", "Together these used 63 vCPU-minutes."]}}